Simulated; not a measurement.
{"formula": "C13H18N2O4", "space_group": "P-1", "property": "electric field gradients and quadrupole couplings", "method": {"name": "r²SCAN+rVV10", "program": "dft", "known_error": "In our tests on 74 crystals, 83 quadrupole couplings of various elements lay typically 10% from the measured ones, and within 25% four times in five, though small ones can be far off."}, "notes": ["The gradients are for atoms at rest. Vzz is the tensor's principal value of largest size. A coupling is the size of eQVzz/h, for the isotope's tabulated quadrupole moment Q (Stone, IAEA, INDC(NDS)-0833, 2021). A site's number counts its element's sites in the structure's order.", "Our tests had no ²H, and no ¹⁴N in a molecule. Where water or a CH₃, NH₃ or NH₄ group turns, a measured coupling is an average, and can be far smaller.", "The remaining notes are on the crystal's structure and ground state.", "In a crystal of molecules, the gap in r²SCAN+rVV10 was typically 35 to 45% narrower than by G₀W₀ in our tests."], "caution": "Some of these results are doubtful; see the notes after them.", "structure": {"cell": {"a": 7.308, "b": 8.785, "c": 9.967, "alpha": 101.87, "beta": 93.79, "gamma": 92.29}, "sites": [["C", "2i", -0.0089, 0.1432, 0.3975], ["C", "2i", 0.0442, 0.3013, 0.3708], ["C", "2i", 0.0536, 0.947, 0.2048], ["C", "2i", 0.1161, 0.7365, 0.0052], ["C", "2i", 0.1942, 0.8356, 0.1435], ["C", "2i", 0.2058, 0.583, 0.9915], ["C", "2i", 0.2406, 0.7152, 0.2371], ["C", "2i", 0.2899, 0.5792, 0.1261], ["C", "2i", 0.3675, 0.9291, 0.1176], ["C", "2i", 0.3876, 0.7759, 0.3554], ["C", "2i", 0.4454, 0.6493, 0.431], ["C", "2i", 0.446, 0.1427, 0.6898], ["C", "2i", 0.4982, 0.9911, 0.2435], ["H", "2i", -0.0108, 0.6161, 0.2311], ["H", "2i", 0.0354, 0.301, 0.2612], ["H", "2i", 0.0327, 0.285, 0.997], ["H", "2i", 0.0108, 0.1422, 0.5063], ["H", "2i", 0.0483, 0.6135, 0.58], ["H", "2i", 0.1505, 0.8939, 0.6396], ["H", "2i", 0.1434, 0.7921, 0.9197], ["H", "2i", 0.1839, 0.3386, 0.4136], ["H", "2i", 0.3223, 0.0215, 0.0665], ["H", "2i", 0.3183, 0.8631, 0.4263], ["H", "2i", 0.3282, 0.575, 0.4453], ["H", "2i", 0.3498, 0.1013, 0.5992], ["H", "2i", 0.3735, 0.2268, 0.7619], ["H", "2i", 0.3817, 0.9524, 0.7889], ["H", "2i", 0.4417, 0.8505, 0.0425], ["H", "2i", 0.4336, 0.0785, 0.317], ["H", "2i", 0.4534, 0.4231, 0.6236], ["H", "2i", 0.49, 0.2977, 0.4673], ["O", "2i", 0.0825, 0.673, 0.2999], ["O", "2i", 0.0908, 0.035, 0.8554], ["O", "2i", 0.1105, 0.027, 0.3306], ["O", "2i", 0.2023, 0.4794, 0.8874], ["N", "2i", 0.3603, 0.4515, 0.147], ["N", "2i", 0.419, 0.3371, 0.1565]], "relaxed_in": "r²SCAN+rVV10", "starting_structure": "a measured one from the Crystallography Open Database"}, "values": {"sites": {"C1": {"Vzz_1e21_V_per_m2": 5.15, "asymmetry": 0.21}, "C2": {"Vzz_1e21_V_per_m2": 0.63, "asymmetry": 0.15}, "C3": {"Vzz_1e21_V_per_m2": -3.56, "asymmetry": 0.98}, "C4": {"Vzz_1e21_V_per_m2": 0.83, "asymmetry": 0.93}, "C5": {"Vzz_1e21_V_per_m2": -0.58, "asymmetry": 0.89}, "C6": {"Vzz_1e21_V_per_m2": 4.19, "asymmetry": 0.24}, "C7": {"Vzz_1e21_V_per_m2": -2.71, "asymmetry": 0.99}, "C8": {"Vzz_1e21_V_per_m2": 3.98, "asymmetry": 0.39}, "C9": {"Vzz_1e21_V_per_m2": 1.22, "asymmetry": 0.28}, "C10": {"Vzz_1e21_V_per_m2": 0.91, "asymmetry": 0.69}, "C11": {"Vzz_1e21_V_per_m2": 0.52, "asymmetry": 0.43}, "C12": {"Vzz_1e21_V_per_m2": -0.47, "asymmetry": 0.96}, "C13": {"Vzz_1e21_V_per_m2": -0.72, "asymmetry": 0.62}, "H1": {"Vzz_1e21_V_per_m2": 3.57, "asymmetry": 0.16, "isotope": "2H", "quadrupole_coupling_size_MHz": 0.246, "highest_NQR_line_MHz": 0.194}, "H2": {"Vzz_1e21_V_per_m2": 2.85, "asymmetry": 0.03, "isotope": "2H", "quadrupole_coupling_size_MHz": 0.197, "highest_NQR_line_MHz": 0.149}, "H3": {"Vzz_1e21_V_per_m2": 2.71, "asymmetry": 0.03, "isotope": "2H", "quadrupole_coupling_size_MHz": 0.188, "highest_NQR_line_MHz": 0.142}, "H4": {"Vzz_1e21_V_per_m2": 2.7, "asymmetry": 0.07, "isotope": "2H", "quadrupole_coupling_size_MHz": 0.187, "highest_NQR_line_MHz": 0.143}, "H5": {"Vzz_1e21_V_per_m2": 2.83, "asymmetry": 0.03, "isotope": "2H", "quadrupole_coupling_size_MHz": 0.196, "highest_NQR_line_MHz": 0.148}, "H6": {"Vzz_1e21_V_per_m2": 2.72, "asymmetry": 0.08, "isotope": "2H", "quadrupole_coupling_size_MHz": 0.188, "highest_NQR_line_MHz": 0.145}, "H7": {"Vzz_1e21_V_per_m2": 2.71, "asymmetry": 0.04, "isotope": "2H", "quadrupole_coupling_size_MHz": 0.187, "highest_NQR_line_MHz": 0.142}, "H8": {"Vzz_1e21_V_per_m2": 2.83, "asymmetry": 0.03, "isotope": "2H", "quadrupole_coupling_size_MHz": 0.196, "highest_NQR_line_MHz": 0.148}, "H9": {"Vzz_1e21_V_per_m2": 2.69, "asymmetry": 0.04, "isotope": "2H", "quadrupole_coupling_size_MHz": 0.186, "highest_NQR_line_MHz": 0.141}, "H10": {"Vzz_1e21_V_per_m2": 2.68, "asymmetry": 0.01, "isotope": "2H", "quadrupole_coupling_size_MHz": 0.185, "highest_NQR_line_MHz": 0.139}, "H11": {"Vzz_1e21_V_per_m2": 2.82, "asymmetry": 0.01, "isotope": "2H", "quadrupole_coupling_size_MHz": 0.195, "highest_NQR_line_MHz": 0.147}, "H12": {"Vzz_1e21_V_per_m2": 2.73, "asymmetry": 0.03, "isotope": "2H", "quadrupole_coupling_size_MHz": 0.189, "highest_NQR_line_MHz": 0.143}, "H13": {"Vzz_1e21_V_per_m2": 2.64, "asymmetry": 0.02, "isotope": "2H", "quadrupole_coupling_size_MHz": 0.182, "highest_NQR_line_MHz": 0.137}, "H14": {"Vzz_1e21_V_per_m2": 2.75, "asymmetry": 0.04, "isotope": "2H", "quadrupole_coupling_size_MHz": 0.19, "highest_NQR_line_MHz": 0.144}, "H15": {"Vzz_1e21_V_per_m2": 2.68, "asymmetry": 0.05, "isotope": "2H", "quadrupole_coupling_size_MHz": 0.186, "highest_NQR_line_MHz": 0.141}, "H16": {"Vzz_1e21_V_per_m2": 2.78, "asymmetry": 0.02, "isotope": "2H", "quadrupole_coupling_size_MHz": 0.192, "highest_NQR_line_MHz": 0.145}, "H17": {"Vzz_1e21_V_per_m2": 2.77, "asymmetry": 0.02, "isotope": "2H", "quadrupole_coupling_size_MHz": 0.192, "highest_NQR_line_MHz": 0.145}, "H18": {"Vzz_1e21_V_per_m2": 2.82, "asymmetry": 0.03, "isotope": "2H", "quadrupole_coupling_size_MHz": 0.195, "highest_NQR_line_MHz": 0.148}, "O1": {"Vzz_1e21_V_per_m2": 16.4, "asymmetry": 0.97, "isotope": "17O", "quadrupole_coupling_size_MHz": 10.1, "highest_NQR_line_MHz": 2.69}, "O2": {"Vzz_1e21_V_per_m2": -14.8, "asymmetry": 0.02, "isotope": "17O", "quadrupole_coupling_size_MHz": 9.15, "highest_NQR_line_MHz": 2.74}, "O3": {"Vzz_1e21_V_per_m2": 15.4, "asymmetry": 0.32, "isotope": "17O", "quadrupole_coupling_size_MHz": 9.55, "highest_NQR_line_MHz": 2.81}, "O4": {"Vzz_1e21_V_per_m2": -15.0, "asymmetry": 0.14, "isotope": "17O", "quadrupole_coupling_size_MHz": 9.27, "highest_NQR_line_MHz": 2.77}, "N1": {"Vzz_1e21_V_per_m2": -1.72, "asymmetry": 0.62, "Vzz_axis": "towards a neighbouring N", "isotope": "14N", "quadrupole_coupling_size_MHz": 0.85, "highest_NQR_line_MHz": 0.768}, "N2": {"Vzz_1e21_V_per_m2": 8.05, "asymmetry": 0.11, "Vzz_axis": "at 88° to its shortest bond (to N)", "isotope": "14N", "quadrupole_coupling_size_MHz": 3.98, "highest_NQR_line_MHz": 3.09}}}, "ground_state": {"method": "r²SCAN+rVV10", "program": "dft", "energy_above_hull_meV_per_atom": 209, "magnetic_order": "none"}, "notes_on_the_results": {"notes": ["By Löwdin's projections, N1's p orbital along the axis of Vzz holds 1.17 electrons, and the two across it 1.19 each on average; N2's p orbital along the axis of Vzz holds 0.92 electrons, and the two across it 1.25 each on average. These counts move charge from anions to cations, so they compare only between sites with like neighbours, and to about 0.03 electron. In our tests such counts followed large changes of a gradient, but not always those of about 10%.", "Where the asymmetry is near 1, Vzz's sign and axis say little.", "The remaining notes are on the crystal's structure and ground state.", "Its volume ends 8% smaller than in the measured structure from which it began. The calculation leaves out thermal and zero-point expansion."]}, "run_times": {"this_property": ["r²SCAN+rVV10 single point with electric field gradients (74 atoms, 75 k-points): 24 s on 16 vCPUs (AMD EPYC).", "r²SCAN+rVV10 single point (74 atoms, 75 k-points): 29 s on 16 vCPUs (AMD EPYC).", "Together these used 14 vCPU-minutes."]}}